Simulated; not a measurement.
{"formula": "SrCrF6", "space_group": "Fm-3m", "property": "relaxed structure and formation energy", "method": {"name": "r²SCAN+U (U = 1 eV on Cr)", "program": "dft", "known_error": "On oxides and halides with a U in our tests, it missed measured formation enthalpies by 0.03 eV per atom and volumes by 1% on average. Its competing phases and elements may have used any of our builds. Put on one zero, their energies agreed within 0.13 meV per atom in nine of ten, but about one magnetic run in fifty ended in another state."}, "notes": ["A learned potential took the relaxation's first steps, and DFT finished it. No distortion of lower symmetry was looked for, except any that an order of spins or orbitals brings, so the crystal may be unstable against one.", "The hull is built from a list of measured and predicted phases of these elements, in the same method. Most of those were relaxed by a learned potential and then loosely by DFT, which in a few left the potential's cell as it was.", "The energies of the metals with a U, and of O₂, F₂ and Cl₂, each have a shift that is fitted to measured formation enthalpies.", "In our tests on fluorides of Cr and Co, the method favoured the metal's higher valence by about 0.2 eV per metal atom, which bears on the energy above the hull.", "The formation energy is relative to fcc Sr (ferromagnetic in r²SCAN, unlike the real metal; the moments lower that metal by about 8 meV per Sr atom), Cr's fitted energy and F₂'s fitted energy.", "In our tests on five chlorides and bromides, the gap in r²SCAN with a U was up to 1.5 eV too narrow. We have tested no fluoride, whose gap may be several eV too narrow.", "r²SCAN+U can choose the wrong magnetic order, or give one to a crystal that really has none."], "caution": "Some of these results are doubtful; see the notes after them.", "structure": {"cell": {"a": 8.467}, "sites": [["Sr", "4a", 0, 0, 0], ["Cr", "4b", 0.5, 0.5, 0.5], ["F", "24e", 0.2845, 0, 0]], "relaxed_in": "r²SCAN+U (U = 1 eV on Cr)", "before_relaxation": {"source": "a calculated one from the Alexandria database", "space_group": "Fm-3m", "cell": {"a": 8.565}, "sites": [["Sr", "4a", 0, 0, 0], ["Cr", "4b", 0.5, 0.5, 0.5], ["F", "24e", 0.283, 0, 0]]}}, "values": {"formation_energy_eV_per_atom": -3.264, "energy_above_hull_meV_per_atom": 43, "band_gap_eV": 1.13, "gap_is_direct": false, "least_direct_gap_eV": 1.25, "density_g_per_cm3": 2.77, "volume_Å3_per_atom": 18.97, "magnetic_order": "ferromagnetic", "kind_of_order_is_decided_in_this_method": false, "net_moment_μB_per_formula_unit": 2.0, "dimensions_of_bonding": 3, "is_polar": false, "nearest_neighbours_Å": {"Cr–F": 1.82, "Sr–F": 2.41}, "neighbours": {"Sr": "6 F at 2.41 Å [SrF₆ octahedron]", "Cr": "6 F at 1.82 Å [CrF₆ octahedron]", "F": "1 Cr at 1.82 Å and 1 Sr at 2.41 Å"}, "lowest_mixture_of_other_formulas": [{"formula": "SrCr2F10", "space_group": "C2", "share_of_atoms": 0.812, "formation_energy_eV_per_atom": -3.013, "structure_is_by_analogy": true}, {"formula": "SrF2", "space_group": "Fm-3m", "share_of_atoms": 0.188, "formation_energy_eV_per_atom": -4.254, "structure_is_from": "the Materials Project"}], "energy_above_that_mixture_meV_per_atom": -19}, "measured": ["Measured on SrCrF6 (R-3m): volume 12.52 Å³/atom (diffraction)."], "notes_on_the_results": {"notes": ["The lowest orders that were compared lie within 1 meV per magnetic atom of each other, so in this method the crystal would order only below about 10 K, if at all, unless other pairs of spins couple more strongly.", "Through its 6 F, Sr shares corners with 6 Cr. Through its 6 F, Cr shares corners with 6 Sr.", "The crystal lies 43 meV per atom above another structure of this formula, one from the Materials Project in space group C2/m. That structure has a formation energy of −3.308 eV per atom and 12.5 Å³ per atom, and is listed with 8 atoms in its primitive cell. On its own mesh of k-points, that structure's gap is 1.0 eV in r²SCAN+U (a full calculation may find another magnetic order, and a gap that differs by about 1 eV).", "The magnetic order is undecided, since the lowest states are too close to rank with confidence.", "The gap depends on the order: in r²SCAN+U and on the same k-points, another state, with opposed spins and no net moment, has a gap that is 0.09 eV wider.", "Occupations of the d shells' natural orbitals, out of 1 for each spin, with U = 1 eV on Cr: Cr, majority 0.96 × 2, 0.33 × 2, 0.27 and minority 0.28 × 2, 0.19, 0.15 × 2.", "The electrons with a U may settle in several states, and this is the lowest that a search found in this cell. The orbitals with a U have less symmetry than the starting structure, and the atoms were free to follow.", "The band gap is indirect, from X to Γ. Both edges of the gap belong to the majority spin. The least direct gap within one spin lies at X."]}, "run_times": {"relaxation_and_ground_state": ["The learned potential PET-OMat, first guess at the structure, which DFT may not use (8 atoms): 15 s on 4 vCPUs (AMD EPYC).", "r²SCAN+U single point, 2 runs (8 atoms): 8 s (50 k-points, light settings) and 11 s (4×4×4 k-mesh, spin-polarised) on 4 vCPUs (Intel Xeon).", "r²SCAN+U search for the lowest filling of the orbitals, 2 runs (8 atoms, 16 k-points, spin-polarised, light settings): 8 to 51 s each on 4 vCPUs (Intel Xeon).", "r²SCAN+U single point, 9 runs (spin-polarised): from 7 s (8 atoms, 4×4×4 k-mesh) to 22 s (16 atoms, 32 k-points, light settings) on 4 vCPUs (Intel Xeon), summing to 1.7 min.", "r²SCAN+U relaxation, 2 runs (8 atoms, 4×4×4 k-mesh, spin-polarised, 5 steps): 11 to 15 s each on 4 vCPUs (Intel Xeon).", "r²SCAN+U relaxation, 3 runs (spin-polarised, 2 steps): from 8 s (8 atoms, 7×7×7 k-mesh) to 12 s (16 atoms, 200 k-points) on 16 vCPUs, summing to 32 s.", "r²SCAN+U single point with band energies (8 atoms, 400 k-points, bands at 60 k-points, spin-polarised): 9 s on 16 vCPUs (Intel Xeon).", "r²SCAN+U single point with band energies (8 atoms, 400 k-points, bands at 30 k-points, spin-polarised): 31 s on 4 vCPUs (Intel Xeon).", "Together these used 28 vCPU-minutes."]}}